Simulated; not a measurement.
{"formula": "LiCa2AcSe4", "space_group": "P2/m", "property": "refractive index and optical absorption", "method": {"name": "r²SCAN+rVV10 by independent particles, moved to HSE06's gap, without excitons, local fields, phonons or spin–orbit coupling", "program": "dft", "known_error": "In our tests on 54 crystals with direct gaps over 1.2 eV, it missed the refractive index measured below the gap by 3% on average, while Abbe numbers were about a quarter too high, and absorption near the edge was often only half the measured."}, "notes": ["The onsets share the error of HSE06's gap. In our tests on 150 semiconductors to which it gave 1 to 4 eV, HSE06 missed the measured gap by 0.3 eV on average, and was up to about 1 eV too narrow in ionic ones.", "The remaining notes are on the crystal's structure and ground state.", "The gap in r²SCAN+rVV10 is typically 20 to 30% too narrow, by our tests."], "caution": "Some of these results are doubtful; see the notes after them.", "structure": {"cell": {"a": 7.22, "b": 4.297, "c": 7.389, "beta": 108.92}, "sites": [["Li", "1a", 0, 0, 0], ["Ca", "1f", 0, 0.5, 0.5], ["Ca", "1g", 0.5, 0, 0.5], ["Ac", "1e", 0.5, 0.5, 0], ["Se", "2m", 0.2379, 0, 0.7423], ["Se", "2n", 0.2479, 0.5, 0.258]], "relaxed_in": "r²SCAN+rVV10", "starting_structure": "a calculated one from the Alexandria database"}, "values": {"refractive_index_at_long_wavelengths": 2.31, "electronic_permittivity": 5.32, "refractive_index_at_589_nm": 2.44, "refractive_index_at_589_nm_by_polarisation": {"at 37° from a": 2.42, "along b": 2.43, "at 19° from c": 2.46}, "birefringence_at_long_wavelengths": 0.041, "birefringence_at_589_nm": 0.043, "abbe_number": null, "onset_of_direct_absorption_at_1_per_μm_eV": 3.25, "onset_above_band_gap_eV": 0.93, "onset_of_direct_absorption_at_10_per_μm_eV": 3.66, "direct_absorption_at_589_nm_per_μm": 0, "efficiency_of_an_ideal_solar_cell_0.5_μm_thick_by_direct_absorption_percent": 2.6}, "ground_state": {"method": "r²SCAN+rVV10", "program": "dft", "energy_above_hull_meV_per_atom": 66, "magnetic_order": "none"}, "notes_on_the_results": {"notes": ["Every transition is moved up by 0.44 eV, which makes the least direct gap 2.32 eV, as in HSE06. That is also its band gap.", "The transition across r²SCAN+rVV10's least direct gap, at Γ, is forbidden or nearly so: its Kane energy 2|p|²/m is under 0.01 eV. The first transition at that point whose mean Kane energy is 1 eV or more lies 0.99 eV higher.", "Direct absorption that is under 1 per μm, but can still matter in a thick piece, begins at the least direct gap of 2.32 eV.", "Some polarisation reaches 1 per μm at 3.21 eV, and at 3.53 eV all of them do, a spread of 0.32 eV. The first polarisation lies along b and the last at 33° from c, 90° apart.", "Up to 9 eV, the mean ε₂, smoothed by 0.1 eV, has a peak of 9.7 at 6.8 eV.", "The mean index rises by 0.1123 from 656 to 486 nm, for an Abbe number of 12.8, which doesn't count, since the crystal absorbs at or near those wavelengths.", "Sunlight (AM1.5G) offers 8.7 mA/cm² above the band gap of 2.32 eV, of which a film 500 nm thick on a mirror, with no reflection at its front, absorbs 1.4. With only the radiative loss of a perfect absorber with that gap, a film's efficiency would be 2.6%.", "Spin–orbit coupling, which is left out, narrows the least direct gap by 0.10 eV, and may move the onsets by as much."]}, "run_times": {"this_property": ["HSE06 single point with band energies (8 atoms, 48 k-points, bands at 3 k-points): 28 s on 16 vCPUs (Intel Xeon).", "r²SCAN+rVV10 single point with independent-particle optics, 2 runs (8 atoms, 80 k-points): 47 s (1 k-point for the optics, 37 empty bands) and 13 min (62 empty bands, k·p interpolation between the k-points) on 4 vCPUs (Intel Xeon).", "Together these used 62 vCPU-minutes."]}}